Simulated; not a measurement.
{"formula": "NaAgFeCl4", "space_group": "I2_12_12_1", "property": "refractive index and optical absorption", "method": {"name": "r²SCAN+U by independent particles, moved to HSE06's gap, without excitons, local fields, phonons or spin–orbit coupling", "program": "dft", "known_error": "We have no test on magnets, and in our tests on 54 other crystals with direct gaps over 1.2 eV, it missed the refractive index measured below the gap by 3% on average."}, "notes": ["In a magnet one shift for all transitions is crude, and those within an ion's own shell, which colour many such crystals, are missing.", "The onsets share the error of HSE06's gap. In our tests on 44 magnetic insulators of 3d metals, HSE06 missed the measured gap, mostly an edge of absorption, by 0.7 eV on average, and was usually too wide.", "The remaining notes are on the crystal's structure and ground state.", "In our tests on five chlorides and bromides, the gap in r²SCAN with a U was up to 1.5 eV too narrow.", "r²SCAN+U can choose the wrong magnetic order, or give one to a crystal that really has none.", "With a U, an order of the d orbitals can distort a crystal far more than it really does."], "structure": {"cell": {"a": 7.797, "b": 7.882, "c": 10.774}, "sites": [["Na", "4a", 0.0016, 0, 0.25], ["Ag", "4b", 0.25, 0.2481, 0], ["Fe", "4c", 0, 0.25, 0.6266], ["Cl", "8d", 0.0013, 0.4987, 0.5079], ["Cl", "8d", 0.2497, 0.2518, 0.2529]], "relaxed_in": "r²SCAN+U (U = 2.5 eV on Fe)", "starting_structure": "a calculated one from the Alexandria database"}, "values": {"refractive_index_at_long_wavelengths": 1.78, "electronic_permittivity": 3.17, "refractive_index_at_589_nm": 1.82, "refractive_index_at_589_nm_by_polarisation": {"along a": 1.8, "along b": 1.83, "along c": 1.82}, "birefringence_at_long_wavelengths": 0.022, "birefringence_at_589_nm": 0.029, "abbe_number": 28, "onset_of_direct_absorption_at_1_per_μm_eV": 3.6, "onset_above_band_gap_eV": 0.08, "onset_of_direct_absorption_at_10_per_μm_eV": 4.04, "direct_absorption_at_589_nm_per_μm": 0, "efficiency_of_an_ideal_solar_cell_0.5_μm_thick_by_direct_absorption_percent": 0.7}, "ground_state": {"method": "r²SCAN+U", "program": "dft", "energy_above_hull_meV_per_atom": 34, "magnetic_order": "antiferromagnetic"}, "notes_on_the_results": {"notes": ["Every transition is moved up by 0.79 eV, which makes the least direct gap 3.52 eV, as in HSE06. That is also its band gap.", "The transition across r²SCAN+U's least direct gap is weak: its Kane energy 2|p|²/m is 0.01 eV, as a mean over polarisations (0.00 along a, 0.00 along b and 0.03 along c). That is summed over the 2 transitions within about 0.03 eV of the lowest. The first transition at that point whose mean Kane energy is 1 eV or more lies 1.91 eV higher.", "Some polarisation reaches 1 per μm at 3.56 eV, and at 3.89 eV all of them do, a spread of 0.33 eV. By axis, it is first reached at 3.89 eV along a, 3.65 eV along b and 3.56 eV along c. In between, the strongest absorption falls back to 1.0 per μm, at 3.66 eV.", "Up to 11 eV, the mean ε₂, smoothed by 0.1 eV, has peaks of 0.72 at 4.0 eV and 3.1 at 8.4 eV.", "The remaining notes are on the crystal's structure and ground state.", "The crystal's structure is within 0.1 Å of space group Imma.", "The crystal's relaxation began in space group Imma with 14 atoms in the primitive cell, and didn't keep that symmetry."]}, "run_times": {"this_property": ["HSE06 single point with band energies (28 atoms, 18 k-points, bands at 6 k-points, spin-polarised): 3.4 min on 32 vCPUs (Intel Xeon).", "r²SCAN+U single point with independent-particle optics (28 atoms, 64 k-points, 286 bands, k·p interpolation between the k-points, spin-polarised): 4.2 min on 16 vCPUs (Intel Xeon).", "r²SCAN+U single point with independent-particle optics (28 atoms, 64 k-points, 1 k-point for the optics, 75 empty bands, spin-polarised): 2.2 min on 16 vCPUs (Intel Xeon).", "Together these used 3.5 vCPU-hours."]}}